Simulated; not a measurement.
{"formula": "Ba3SrSi2", "space_group": "Pmc2_1", "property": "piezoelectric response", "method": {"name": "r²SCAN, from the Berry phases and stresses of strained cells, the Born charges and the vibrations at Γ, at 0 K", "program": "dft", "known_error": "In our tests of r²SCAN on three crystals like wurtzite, d₃₃ was 2 to 20% from the measured one, and a soft crystal's coefficients, or those whose electrons' and atoms' parts largely cancel, can be much further off."}, "notes": ["The coefficients are the independent ones of one domain, in Voigt's notation, with x along a and y in the plane of a and b. e is for a held strain, and d for a free crystal. Both change sign in the inverted crystal."], "caution": "The crystal's structure or ground state is in some doubt; see the notes after the results.", "structure": {"cell": {"a": 5.372, "b": 10.114, "c": 8.278}, "sites": [["Ba", "2a", 0, 0.0798, 0], ["Ba", "2a", 0, 0.3345, 0.3673], ["Ba", "2b", 0.5, 0.1685, 0.6642], ["Sr", "2b", 0.5, 0.4166, 0.0308], ["Si", "2a", 0, 0.3514, 0.7741], ["Si", "2b", 0.5, 0.1528, 0.2586]], "relaxed_in": "r²SCAN", "starting_structure": "a calculated one from the Alexandria database"}, "values": {"largest_longitudinal_e_C_per_m2": 0.2, "largest_longitudinal_d_pC_per_N": 6.2, "largest_shear_d_pC_per_N": 10.6, "size_of_hydrostatic_d_pC_per_N": 2.0, "largest_longitudinal_g_mV_m_per_N": 25.2, "largest_thickness_coupling_k2_percent": 0.4, "largest_shear_thickness_coupling_k2_percent": 0.7, "largest_clamped_film_e31f_C_per_m2": 0.23, "largest_harvesting_figure_GPa": 0.18, "e_C_per_m2": {"e15": 0.03, "e24": -0.14, "e31": 0.02, "e32": -0.22, "e33": 0.01}, "d_pC_per_N": {"d15": 1.4, "d24": -10.6, "d31": 2.1, "d32": -6.7, "d33": 2.6}, "elastic_constants_GPa": {"C11": 42.6, "C12": 15.8, "C13": 15.2, "C22": 44.5, "C23": 16.6, "C33": 34.0, "C44": 13.7, "C55": 18.3, "C66": 7.9}}, "ground_state": {"method": "r²SCAN", "program": "dft", "energy_above_hull_meV_per_atom": 34, "magnetic_order": "none"}, "notes_on_the_results": {"notes": ["The longitudinal e is largest in size along (x, y, z) = (0.00, 0.82, 0.57), at −0.20 C/m². Of that, +0.03 comes from the electrons with the atoms held, and −0.23 from the atoms' shifts.", "A plate's most nearly longitudinal thickness vibration has a coupling k² of up to 0.4%, with the plate's normal along (x, y, z) = (0.00, 0.81, 0.59). Along it, the static permittivity with the cell held is 28.0, and the stiffness against stretching is 43 GPa. A shear thickness vibration's k² is up to 0.7%, with the normal along b. Its motion is along (x, y, z) = (0.00, 0.00, 1.00), with an e of 0.14 C/m² in size and a stiffness at zero field of 13.7 GPa. The static permittivity along that normal is 25.9.", "In a film that its substrate holds in the plane, the transverse coefficient e₃₁,f, which is the charge on its faces for a stretch in the plane, is up to 0.23 C/m² in size, with the film's normal along c. With that normal, e₃₁,f is −0.23 C/m² for a stretch along (x, y, z) = (0.00, 1.00, 0.00), against +0.02 for one across that. Of the −0.23, 0.00 comes from the electrons with the atoms held, and −0.23 from the atoms' shifts, to which the vibration at 156 cm⁻¹ (86% Si and 11% Ba, by kinetic energy) gives −0.20. The harvesting figure e₃₁,f²/ε is up to 0.18 GPa, with the normal along c, where the film's relative permittivity is 31.9.", "In size, the largest longitudinal d is 6.2 pC/N, along (x, y, z) = (0.00, 0.84, 0.54). The largest voltage coefficient g of a plate with electrodes on its faces, which is d over the free crystal's permittivity, both along its normal, is 25.2 mV m/N, along (x, y, z) = (0.00, 0.86, 0.52). The largest shear coefficient of any cut is 10.6 pC/N in size, with the field along b, and the shear in a plane that contains the field. The hydrostatic coefficient, which is the polarisation that an equal pressure on all sides gives, is 2.0 pC/N in size. For a field along the polar axis, in whichever sense gives the larger result, the least of the three principal strain coefficients is −2.6 pC/N.", "The remaining notes are on the crystal's structure and ground state.", "In r²SCAN, a gap as narrow as this crystal's is often half the real one, or less."]}, "run_times": {"this_property": ["r²SCAN DFPT Γ-point phonons, permittivity and Born charges with their ground state (12 atoms, 90 k-points, 350-point k-mesh for the density and further k-points of its own for the field's response): 5.8 min on 16 vCPUs (AMD EPYC).", "r²SCAN single point with Berry-phase polarisation, 7 runs (12 atoms, 270 k-points): 11 to 42 s each on 16 vCPUs, summing to 2.5 min.", "Together these used 2.2 vCPU-hours."]}}